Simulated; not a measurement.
{"formula": "Hf2Nb3Ga4", "space_group": "P2_1/c", "property": "orbital make-up of the electronic states", "method": {"name": "r²SCAN, with Löwdin's projections of the states", "program": "our DFT code", "known_error": "In our tests on 61 crystals, our DFT code and VASP agreed within 0.05 eV on a centre and 1 point on a share nine times in ten, but another choice of orbitals often changes a share by 10 to 60% of itself, and typically moves a centre by 0.1 eV, or by 0.3 for an early metal's d and 0.7 for a metal's p."}, "notes": ["Our DFT code projects the states on free atoms' orbitals, made orthogonal by Löwdin's method, and our own script averages over energy, so counts and shares are approximate.", "A shell's centre is the mean energy of the middle 80% of its filled states, over all its element's atoms, and its marks are the means around their 10% and 90% points. Its count includes its share of the bonds, so a formally empty shell has one too.", "Energies are from the Fermi level, and states are counted down to −17 eV. A shell may have gaps between its marks, so its centre is a mean and needn't be a level. Weight in a distant band can pull a mark far out, and the centre too.", "Densities of states are of both spins, and are converged to about 5%, except beside narrow peaks and in dips. Those at the Fermi level are averaged over about 0.1 eV, so beside a steep edge they take in its tail.", "The rest of the states lies in shells that aren't named, such as most elements' outer s, or in no orbital, as between the atoms. Most metals' empty p shells aren't projected on, so their neighbours' counts and shares take in part of that weight.", "These states are calculated without spin–orbit coupling, which would split Hf 5d."], "values": {"filled_shells": {"Hf 5d": {"electrons_per_atom": 3.0, "centre_eV": -1.78, "lower_mark_eV": -5.7, "upper_mark_eV": -0.4}, "Nb 4d": {"electrons_per_atom": 4.3, "centre_eV": -1.77, "lower_mark_eV": -5.1, "upper_mark_eV": -0.5}, "Ga 4s": {"electrons_per_atom": 1.0, "centre_eV": -6.77, "lower_mark_eV": -8.7, "upper_mark_eV": -3.5}, "Ga 4p": {"electrons_per_atom": 2.3, "centre_eV": -2.5, "lower_mark_eV": -6.0, "upper_mark_eV": -0.8}}, "states_at_the_fermi_level_per_eV_per_atom": 0.54, "mean_states_per_eV_per_atom_in_ranges_from_the_fermi_level": {"−1.5 to 0 eV": 0.92, "−0.3 to 0 eV": 0.47, "0 to 0.3 eV": 0.51, "0 to 1.5 eV": 0.35}, "shares_at_the_fermi_level_percent": {"Nb 4d": 55, "Hf 5d": 30, "Ga 4p": 11, "Ga 4s": 1, "the rest": 4}, "states_at_the_fermi_level_per_eV_per_atom_of_its_element": {"Hf 5d": 0.72, "Nb 4d": 0.88, "Ga 4s": 0.01, "Ga 4p": 0.14}}, "structure": {"cell": {"a": 7.025, "b": 7.019, "c": 6.832, "beta": 110.02}, "sites": [["Hf", "4e", 0.3122, 0.1662, 0.4354], ["Nb", "2a", 0, 0, 0], ["Nb", "4e", 0.2458, 0.6885, 0.2562], ["Ga", "4e", 0.0215, 0.1275, 0.6339], ["Ga", "4e", 0.4256, 0.5306, 0.6459]], "relaxed_in": "r²SCAN", "starting_structure": "a calculated one from the Alexandria database"}, "ground_state": {"method": "r²SCAN", "program": "our DFT code", "energy_above_hull_meV_per_atom": 0, "magnetic_order": "none"}, "notes_on_the_results": {"notes": ["Within 1.5 eV of the Fermi level the density of states, per eV and atom and averaged over about 0.1 eV, is highest (1.22) at the lower end of that range. Within 1.5 eV of the Fermi level it is lowest (0.17) at +0.90 eV."]}, "run_times": {"this_property": ["Our DFT code, r²SCAN single point with density of states (18 atoms, 180 k-points, 10×10×10 k-mesh for the density of states): 2.6 min on 16 vCPUs (Intel Xeon)."]}}